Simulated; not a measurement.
{"series": "recombinative desorption, as the site's atoms change (reaction: Cl* + H* → HCl(g); crystal: Si; face: (001)-2×1; cover of the other sites: Cl; site: the two atoms of one dimer)", "what_changes": "the site's atoms", "about": "These values are gathered from the members' own records, and the series may have further members that aren't given here. A pair of members is compared in the methods that have both. The methods disagree on it if two put it in opposite orders, each by more than any stated margin, and it's otherwise too close to tell if one is within that margin. Signs are counted likewise. A percentage is null where the mean size is within the margin. Agreement between methods doesn't show that they're right.", "quantities": [{"quantity": "the barrier from the lowest earlier minimum on the surface to the saddle, in eV", "methods_and_checks": ["Plane-wave PAW DFT on slabs in the DFT code, with no zero-point terms. A learned potential proposed the structures, r²SCAN+rVV10 converged them, and any other method is a single point on those. This sort of step missed our check against measurements. Against 6 measured barriers to the desorption of H₂ from Si, Ge and diamond, and of HCl and HBr from Ge, with zero-point terms added and the lowest of our mechanisms for each, r²SCAN+rVV10 was off by 0.33 eV on average (15% of their mean size), and too high in 4. On the same structures the error was 0.34 eV (15%) in HSE06-D3(BJ), 0.43 eV (19%) in rev-vdW-DF2, 0.49 eV (21%) in RPBE. Of 8 differences over 0.3 eV between those cases, r²SCAN+rVV10 had the right sign in 8, and was off by 0.63 eV (39%) on average. Most of the references rest on desorption peaks with an assumed prefactor, and are uncertain by about 15%. The largest misses, on diamond, are each for one mechanism. RPBE has no dispersion term, so can put a state that dispersion binds, as it does a large adsorbed molecule, far too high. The methods' agreement is therefore also counted without it. A value “on a cluster” is a hybrid's on the slab, corrected to the named method on a cluster that is cut from it, and so isn't independent of that hybrid's."], "members": [{"member": "at the two atoms of one dimer (Ge–Cl and Ge–H)", "r²SCAN+rVV10": 1.73, "CCSD(T) on a cluster": 1.89, "HSE06-D3(BJ)": 1.71, "rev-vdW-DF2": 1.47, "RPBE": 1.48, "ωB97M-V": 1.92}, {"member": "at the two atoms of one dimer (Si–Cl and Ge–H)", "r²SCAN+rVV10": 2.17, "CCSD(T) on a cluster": 2.25, "HSE06-D3(BJ)": 2.11, "rev-vdW-DF2": 1.88, "RPBE": 1.89, "ωB97M-V": 2.24}, {"member": "at the two atoms of one dimer (Si–Cl and Si–H)", "note": "Its own record lists a doubt. Its saddle is very loose, or another motion's.", "r²SCAN+rVV10": 2.61, "CCSD(T) on a cluster": 2.59, "HSE06-D3(BJ)": 2.52, "rev-vdW-DF2": 2.36, "RPBE": 2.36, "ωB97M-V on a cluster": 2.58}], "agreement": {"margin": 0.03, "all methods but CCSD(T) on a cluster and RPBE and ωB97M-V on a cluster": {"on_each_member's_sign": {"agree": 3, "disagree": 0}, "on_each_pair's_order": {"agree": 3, "disagree": 0}}, "all methods": {"on_each_member's_sign": {"agree": 3, "disagree": 0}, "on_each_pair's_order": {"agree": 3, "disagree": 0}}, "HSE06-D3(BJ) against r²SCAN+rVV10": {"on_each_member's_sign": {"agree": 3, "disagree": 0}, "on_each_pair's_order": {"agree": 3, "disagree": 0}, "mean_difference": -0.0567, "mean_absolute_difference_as_percent_of_the_mean_size": 2.6, "mean_absolute_difference_in_changes_between_members_as_percent_of_their_mean_size": 8.0}, "rev-vdW-DF2 against r²SCAN+rVV10": {"on_each_member's_sign": {"agree": 3, "disagree": 0}, "on_each_pair's_order": {"agree": 3, "disagree": 0}, "mean_difference": -0.267, "mean_absolute_difference_as_percent_of_the_mean_size": 12.3, "mean_absolute_difference_in_changes_between_members_as_percent_of_their_mean_size": 4.5}, "ωB97M-V against r²SCAN+rVV10": {"on_each_member's_sign": {"agree": 2, "disagree": 0}, "on_each_pair's_order": {"agree": 1, "disagree": 0}, "mean_difference": 0.13, "mean_absolute_difference_as_percent_of_the_mean_size": 6.7, "mean_absolute_difference_in_changes_between_members_as_percent_of_their_mean_size": 27.3}, "CCSD(T) on a cluster against r²SCAN+rVV10": {"on_each_member's_sign": {"agree": 3, "disagree": 0}, "on_each_pair's_order": {"agree": 3, "disagree": 0}, "mean_difference": 0.0733, "mean_absolute_difference_as_percent_of_the_mean_size": 4.0, "mean_absolute_difference_in_changes_between_members_as_percent_of_their_mean_size": 20.5}, "RPBE against r²SCAN+rVV10": {"on_each_member's_sign": {"agree": 3, "disagree": 0}, "on_each_pair's_order": {"agree": 3, "disagree": 0}, "mean_difference": -0.26, "mean_absolute_difference_as_percent_of_the_mean_size": 12.0, "mean_absolute_difference_in_changes_between_members_as_percent_of_their_mean_size": 3.4}}}, {"quantity": "the largest rise on the whole way from the reactants to the products, any desorption included, in eV", "methods_and_checks": ["Plane-wave PAW DFT on slabs in the DFT code, with no zero-point terms. A learned potential proposed the structures, r²SCAN+rVV10 converged them, and any other method is a single point on those. This sort of step missed our check against measurements. Against 6 measured barriers to the desorption of H₂ from Si, Ge and diamond, and of HCl and HBr from Ge, with zero-point terms added and the lowest of our mechanisms for each, r²SCAN+rVV10 was off by 0.33 eV on average (15% of their mean size), and too high in 4. On the same structures the error was 0.34 eV (15%) in HSE06-D3(BJ), 0.43 eV (19%) in rev-vdW-DF2, 0.49 eV (21%) in RPBE. Of 8 differences over 0.3 eV between those cases, r²SCAN+rVV10 had the right sign in 8, and was off by 0.63 eV (39%) on average. Most of the references rest on desorption peaks with an assumed prefactor, and are uncertain by about 15%. The largest misses, on diamond, are each for one mechanism. RPBE has no dispersion term, so can put a state that dispersion binds, as it does a large adsorbed molecule, far too high. The methods' agreement is therefore also counted without it. A value “on a cluster” is a hybrid's on the slab, corrected to the named method on a cluster that is cut from it, and so isn't independent of that hybrid's."], "members": [{"member": "at the two atoms of one dimer (Ge–Cl and Ge–H)", "r²SCAN+rVV10": 2.11, "CCSD(T) on a cluster": 2.09, "HSE06-D3(BJ)": 2.07, "rev-vdW-DF2": 1.75, "RPBE": 1.48, "ωB97M-V": 2.17}, {"member": "at the two atoms of one dimer (Si–Cl and Ge–H)", "r²SCAN+rVV10": 2.65, "CCSD(T) on a cluster": 2.65, "HSE06-D3(BJ)": 2.6, "rev-vdW-DF2": 2.31, "RPBE": 1.89, "ωB97M-V": 2.74}, {"member": "at the two atoms of one dimer (Si–Cl and Si–H)", "note": "Its own record lists a doubt.", "r²SCAN+rVV10": 3.04, "CCSD(T) on a cluster": 2.96, "HSE06-D3(BJ)": 2.99, "rev-vdW-DF2": 2.78, "RPBE": 2.37, "ωB97M-V on a cluster": 3.08}], "agreement": {"margin": 0.03, "all methods but CCSD(T) on a cluster and RPBE and ωB97M-V on a cluster": {"on_each_member's_sign": {"agree": 3, "disagree": 0}, "on_each_pair's_order": {"agree": 3, "disagree": 0}}, "all methods": {"on_each_member's_sign": {"agree": 3, "disagree": 0}, "on_each_pair's_order": {"agree": 3, "disagree": 0}}, "HSE06-D3(BJ) against r²SCAN+rVV10": {"on_each_member's_sign": {"agree": 3, "disagree": 0}, "on_each_pair's_order": {"agree": 3, "disagree": 0}, "mean_difference": -0.0467, "mean_absolute_difference_as_percent_of_the_mean_size": 1.8, "mean_absolute_difference_in_changes_between_members_as_percent_of_their_mean_size": 1.1}, "rev-vdW-DF2 against r²SCAN+rVV10": {"on_each_member's_sign": {"agree": 3, "disagree": 0}, "on_each_pair's_order": {"agree": 3, "disagree": 0}, "mean_difference": -0.32, "mean_absolute_difference_as_percent_of_the_mean_size": 12.3, "mean_absolute_difference_in_changes_between_members_as_percent_of_their_mean_size": 10.8}, "ωB97M-V against r²SCAN+rVV10": {"on_each_member's_sign": {"agree": 2, "disagree": 0}, "on_each_pair's_order": {"agree": 1, "disagree": 0}, "mean_difference": 0.075, "mean_absolute_difference_as_percent_of_the_mean_size": 3.2, "mean_absolute_difference_in_changes_between_members_as_percent_of_their_mean_size": 5.6}, "CCSD(T) on a cluster against r²SCAN+rVV10": {"on_each_member's_sign": {"agree": 3, "disagree": 0}, "on_each_pair's_order": {"agree": 3, "disagree": 0}, "mean_difference": -0.0333, "mean_absolute_difference_as_percent_of_the_mean_size": 1.3, "mean_absolute_difference_in_changes_between_members_as_percent_of_their_mean_size": 8.6}, "RPBE against r²SCAN+rVV10": {"on_each_member's_sign": {"agree": 3, "disagree": 0}, "on_each_pair's_order": {"agree": 3, "disagree": 0}, "mean_difference": -0.687, "mean_absolute_difference_as_percent_of_the_mean_size": 26.4, "mean_absolute_difference_in_changes_between_members_as_percent_of_their_mean_size": 14.0}}}, {"quantity": "the reaction energy, in eV", "methods_and_checks": ["Plane-wave PAW DFT on slabs in the DFT code, with no zero-point terms. A learned potential proposed the structures, r²SCAN+rVV10 converged them, and any other method is a single point on those. This sort of step missed our check against measurements. Against 6 measured barriers to the desorption of H₂ from Si, Ge and diamond, and of HCl and HBr from Ge, with zero-point terms added and the lowest of our mechanisms for each, r²SCAN+rVV10 was off by 0.33 eV on average (15% of their mean size), and too high in 4. On the same structures the error was 0.34 eV (15%) in HSE06-D3(BJ), 0.43 eV (19%) in rev-vdW-DF2, 0.49 eV (21%) in RPBE. Of 8 differences over 0.3 eV between those cases, r²SCAN+rVV10 had the right sign in 8, and was off by 0.63 eV (39%) on average. Most of the references rest on desorption peaks with an assumed prefactor, and are uncertain by about 15%. The largest misses, on diamond, are each for one mechanism. RPBE has no dispersion term, so can put a state that dispersion binds, as it does a large adsorbed molecule, far too high. The methods' agreement is therefore also counted without it. A value “on a cluster” is a hybrid's on the slab, corrected to the named method on a cluster that is cut from it, and so isn't independent of that hybrid's."], "members": [{"member": "at the two atoms of one dimer (Ge–Cl and Ge–H)", "r²SCAN+rVV10": 2.11, "CCSD(T) on a cluster": 2.09, "HSE06-D3(BJ)": 2.07, "rev-vdW-DF2": 1.75, "RPBE": 1.35, "ωB97M-V": 2.17}, {"member": "at the two atoms of one dimer (Si–Cl and Ge–H)", "r²SCAN+rVV10": 2.65, "CCSD(T) on a cluster": 2.65, "HSE06-D3(BJ)": 2.6, "rev-vdW-DF2": 2.31, "RPBE": 1.89, "ωB97M-V": 2.74}, {"member": "at the two atoms of one dimer (Si–Cl and Si–H)", "note": "Its own record lists a doubt.", "r²SCAN+rVV10": 3.04, "CCSD(T) on a cluster": 2.96, "HSE06-D3(BJ)": 2.99, "rev-vdW-DF2": 2.78, "RPBE": 2.37, "ωB97M-V on a cluster": 3.08}], "agreement": {"margin": 0.03, "all methods but CCSD(T) on a cluster and RPBE and ωB97M-V on a cluster": {"on_each_member's_sign": {"agree": 3, "disagree": 0}, "on_each_pair's_order": {"agree": 3, "disagree": 0}}, "all methods": {"on_each_member's_sign": {"agree": 3, "disagree": 0}, "on_each_pair's_order": {"agree": 3, "disagree": 0}}, "HSE06-D3(BJ) against r²SCAN+rVV10": {"on_each_member's_sign": {"agree": 3, "disagree": 0}, "on_each_pair's_order": {"agree": 3, "disagree": 0}, "mean_difference": -0.0467, "mean_absolute_difference_as_percent_of_the_mean_size": 1.8, "mean_absolute_difference_in_changes_between_members_as_percent_of_their_mean_size": 1.1}, "rev-vdW-DF2 against r²SCAN+rVV10": {"on_each_member's_sign": {"agree": 3, "disagree": 0}, "on_each_pair's_order": {"agree": 3, "disagree": 0}, "mean_difference": -0.32, "mean_absolute_difference_as_percent_of_the_mean_size": 12.3, "mean_absolute_difference_in_changes_between_members_as_percent_of_their_mean_size": 10.8}, "ωB97M-V against r²SCAN+rVV10": {"on_each_member's_sign": {"agree": 2, "disagree": 0}, "on_each_pair's_order": {"agree": 1, "disagree": 0}, "mean_difference": 0.075, "mean_absolute_difference_as_percent_of_the_mean_size": 3.2, "mean_absolute_difference_in_changes_between_members_as_percent_of_their_mean_size": 5.6}, "CCSD(T) on a cluster against r²SCAN+rVV10": {"on_each_member's_sign": {"agree": 3, "disagree": 0}, "on_each_pair's_order": {"agree": 3, "disagree": 0}, "mean_difference": -0.0333, "mean_absolute_difference_as_percent_of_the_mean_size": 1.3, "mean_absolute_difference_in_changes_between_members_as_percent_of_their_mean_size": 8.6}, "RPBE against r²SCAN+rVV10": {"on_each_member's_sign": {"agree": 3, "disagree": 0}, "on_each_pair's_order": {"agree": 3, "disagree": 0}, "mean_difference": -0.73, "mean_absolute_difference_as_percent_of_the_mean_size": 28.1, "mean_absolute_difference_in_changes_between_members_as_percent_of_their_mean_size": 9.7}}}]}